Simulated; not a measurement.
{"formula": "MnAuO3", "space_group": "P2_1/m", "property": "band gap", "method": {"name": "HSE06, without phonons or spin–orbit coupling, but for the values that name the coupling", "program": "dft", "known_error": "In our tests on 44 magnetic insulators of 3d metals, HSE06 missed the measured gap, mostly an edge of absorption, by 0.7 eV on average, and was usually too wide."}, "notes": ["Whether the gap is direct is judged in the zone of the magnetic cell, which is twice as large as the crystal's primitive cell and folds its bands.", "Excitations within a partly filled d shell can absorb light far below this gap.", "That is with the moments along c, and is only an estimate, since a magnet's band edges may be other states in the two methods.", "The remaining notes are on the crystal's structure and ground state.", "r²SCAN+U can choose the wrong magnetic order, or give one to a crystal that really has none."], "values": {"band_gap_eV": 2.77, "gap_type": "indirect", "least_direct_gap_eV": 2.89, "band_gap_with_spin_orbit_eV": 2.76, "sizes_of_the_largest_moments_within_atomic_spheres_μB": {"Mn": 3.29}}, "structure": {"cell": {"a": 4.47, "b": 5.939, "c": 4.942, "beta": 97.15}, "sites": [["Mn", "2e", 0.4692, 0.25, 0.5297], ["Au", "2a", 0, 0, 0], ["O", "2e", 0.249, 0.25, 0.8805], ["O", "4f", 0.2681, 0.5047, 0.3501]], "relaxed_in": "r²SCAN+U (U = 1.7 eV on Mn)", "starting_structure": "a calculated one from the Alexandria database"}, "ground_state": {"method": "r²SCAN+U", "program": "dft", "energy_above_hull_meV_per_atom": 72, "band_gap_eV": 1.34, "band_gap_with_spin_orbit_eV": 1.33, "magnetic_order": "antiferromagnetic"}, "notes_on_the_results": {"notes": ["The gap with spin–orbit coupling is HSE06's, less the 0.01 eV that the coupling takes from the gap in r²SCAN+U on this structure."]}, "run_times": {"this_property": ["HSE06 single point with band energies (20 atoms, 30 k-points, bands at 11 k-points, spin-polarised): 61 s on 16 vCPUs (AMD EPYC)."]}}